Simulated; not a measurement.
{"formula": "NiCu3Ga2", "space_group": "C2/m", "property": "plasma frequency and Fermi velocity", "method": {"name": "r²SCAN", "program": "The DFT code and BoltzTraP2 26.3.1", "known_error": "In our tests on 28 metals, its plasma frequencies missed the measured ones by 13% in the median and were mostly too high, most of all in the magnets Fe and FeSn, at 1.7 and 2.6 times the measured."}, "notes": ["BoltzTraP2 interpolated the bands from 8588 irreducible k-points. The sums over the Fermi surface are at 300 K, without spin–orbit coupling. The plasma frequency is Drude's, unscreened. All electrons are taken to have one mean free path λ, which isn't calculated. Correlations that make electrons heavier are left out."], "values": {"plasma_frequency_eV": 6.29, "rms_fermi_velocity_1e5_m_per_s": 7.62, "resistivity_times_mean_free_path_1e-16_ohm_m2": 9.74, "lowest_plasma_frequency_eV": 5.43, "highest_plasma_frequency_eV": 6.99, "resistivity_times_mean_free_path_along_best_axis_1e-16_ohm_m2": 8.17, "resistivity_times_mean_free_path_along_worst_axis_1e-16_ohm_m2": 12.6}, "structure": {"cell": {"a": 11.39, "b": 3.48, "c": 8.288, "beta": 115.87}, "sites": [["Ni", "4i", 0.1262, 0, 0.0999], ["Cu", "4i", 0.0451, 0, 0.3781], ["Cu", "4i", 0.2878, 0, 0.621], ["Cu", "4i", 0.3766, 0, 0.3803], ["Ga", "4i", 0.2096, 0, 0.8605], ["Ga", "4i", 0.4813, 0, 0.1423]], "relaxed_in": "r²SCAN", "starting_structure": "a calculated one from the Alexandria database"}, "ground_state": {"method": "r²SCAN", "program": "dft", "energy_above_hull_meV_per_atom": 100, "magnetic_order": "none"}, "notes_on_the_results": {"notes": ["The plasma frequency is 6.99 eV along b, 6.37 at 15° from a and 5.43 at 15° from the normal to the ab plane, with a root mean square of 6.29. On their own k-mesh, these sums have 0.32 states per eV and atom at the Fermi level.", "The resistivity times λ is 8.17 × 10⁻¹⁶ Ω m² along b, 9.39 at 11° from a and 12.6 at 11° from the normal to the ab plane, with a harmonic mean of 9.74."]}, "run_times": {"this_property": ["r²SCAN single point with band energies, 22 runs (12 atoms, 288 k-points): from 17 s (bands at 144 k-points) to 68 s (bands at 859 k-points) on 16 vCPUs (Intel Xeon), summing to 17 min.", "BoltzTraP2, band interpolation and Boltzmann transport, 4 runs (12 atoms, 6 bands): from 11 s (144 irreducible k-points) to 51 s (2,886 irreducible k-points) on 4 vCPUs (Intel Xeon), summing to 91 s.", "BoltzTraP2, band interpolation and Boltzmann transport (12 atoms, 6 bands, 8,588 irreducible k-points): 3.2 min on 32 vCPUs (Intel Xeon).", "Together these used 6.4 vCPU-hours."]}}